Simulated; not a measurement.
{"formula": "SrCu2Se2", "space_group": "Fddd", "property": "effective masses", "method": {"name": "r²SCAN without spin–orbit coupling or phonons, as the bare bands' conductivity masses, averaged over each edge's carriers at 300 K", "program": "The DFT code and BoltzTraP2 26.3.1"}, "notes": ["A carrier's mass is the harmonic mean over directions.", "The distance to the next band is the least at one k-point, among the states within 0.1 eV of the edge.", "The remaining notes are on the crystal's structure and ground state.", "r²SCAN puts Cu's and Ag's filled d levels too high, so such a compound's gap is typically 0.6 to 1.1 eV too narrow, and can close."], "caution": "Some of these results are doubtful; see the notes after them.", "structure": {"origin_choice": 2, "cell": {"a": 8.268, "b": 9.857, "c": 10.542}, "sites": [["Sr", "8a", 0.125, 0.125, 0.125], ["Cu", "16f", 0.125, 0.4994, 0.125], ["Se", "16g", 0.125, 0.125, 0.4155]], "relaxed_in": "r²SCAN", "starting_structure": "a calculated one from the Alexandria database"}, "values": {"electron_mass_mₑ": 0.16, "electron_masses_by_direction_mₑ": {"along b": 0.14, "along a": 0.16, "along c": 0.17}, "electron_density_of_states_mass_mₑ": 0.15, "effective_density_of_conduction_states_at_300_K_per_cm3": 1.5e+18, "conduction_bottom_at": "Γ", "distance_to_the_next_conduction_band_eV": 0.19, "hole_mass_mₑ": 0.49, "hole_masses_by_direction_mₑ": {"along b": 0.34, "along c": 0.59, "along a": 0.66}, "hole_density_of_states_mass_mₑ": 0.45, "effective_density_of_valence_states_at_300_K_per_cm3": 7.5e+18, "valence_top_at": "Γ", "distance_to_the_next_valence_band_eV": 0.21}, "ground_state": {"method": "r²SCAN", "program": "dft", "energy_above_hull_meV_per_atom": 106, "magnetic_order": "none"}, "notes_on_the_results": {"notes": ["The gap of these bands, 0.84 eV, is well under HSE06's with spin–orbit coupling, 1.47, so a light band's mass is probably too light.", "The remaining notes are on the crystal's structure and ground state.", "Another structure of this formula, one built by analogy in space group Pnma, lies 71 meV per atom below the crystal."], "on_the_method": {"known_error": "These bands' gap is far from HSE06's, which our tests don't cover, and a light band's mass can then be off by a factor of two or more."}}, "run_times": {"this_property": ["r²SCAN single point with band energies, 2 runs (10 atoms, 5×5×5 k-mesh): 18 s (bands at 58 k-points) and 23 s (bands at 57 k-points) on 4 vCPUs (Intel Xeon).", "r²SCAN single point with band energies, 4 runs (10 atoms, 5×5×5 k-mesh): from 6 s (bands at 117 k-points) to 22 s (bands at 320 k-points) on 16 vCPUs, summing to 52 s.", "BoltzTraP2, band interpolation and Boltzmann transport (10 atoms, 5 bands, 322 irreducible k-points): 17 s on 4 vCPUs (AMD EPYC).", "Together these used 18 vCPU-minutes."]}}